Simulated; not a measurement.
{"formula": "Ti(SeO3)2", "space_group": "P2_1/c", "property": "Bader charges", "method": {"name": "r²SCAN, with Bader's analysis of the density", "program": "our DFT code", "known_error": "In our tests on over 100 crystals, our DFT code's and VASP's mean charges of an element differed by 0.01 e in the median, and by about 0.3 e at most, in perchlorates, where our DFT code's match a calculation with all the electrons."}, "notes": ["A Bader charge is not an oxidation state: in a salt it's usually smaller, and in an alloy it also counts how the atoms share the space.", "Our own script averages the atoms' charges, and gives any maximum of the density on a bond between two like atoms of a non-metal or metalloid to those atoms.", "The remaining notes are on the crystal's structure and ground state.", "The gap in r²SCAN is typically 20 to 30% too narrow, by our tests."], "values": {"mean_charges_e": {"Ti": 2.41, "Se": 2.17, "O": -1.13}, "mean_basin_volumes_Å3": {"Ti": 6.9, "Se": 15.4, "O": 14.9}}, "structure": {"cell": {"a": 4.772, "b": 8.33, "c": 6.846, "beta": 110.91}, "sites": [["Ti", "2a", 0, 0, 0], ["Se", "4e", 0.3656, 0.1417, 0.6784], ["O", "4e", 0.1005, 0.0527, 0.7526], ["O", "4e", 0.26, 0.1616, 0.1712], ["O", "4e", 0.3341, 0.6539, 0.5933]], "relaxed_in": "r²SCAN", "starting_structure": "a measured one from the Crystallography Open Database"}, "ground_state": {"method": "r²SCAN", "program": "our DFT code", "energy_above_hull_meV_per_atom": 0, "magnetic_order": "none"}, "run_times": {"this_property": ["Our DFT code, r²SCAN single point with Bader charges (18 atoms, 168 k-points): 27 s on 16 vCPUs (Intel Xeon)."]}}